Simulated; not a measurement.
{"formula": "Ba4HfTi3O12", "space_group": "I4mm", "property": "surface energy and band edges", "of": {"face": "(1 0 0)", "terminations": ["HfTi3O8, with Ba4O4 at 2.02 Å beneath it as cut", "Ba4O4, with HfTi3O8 at 2.02 Å beneath it as cut"]}, "method": {"name": "r²SCAN on a slab, with HSE06 for the band edges that are marked so", "program": "dft", "known_error": "In our tests on ten faces, ionisation energies were on average 0.4 eV off in HSE06 and 0.8 in r²SCAN, and up to 1.1 and 1.7 too low (MgO), and seven faces' affinities 0.3 and 0.4 eV off on average, and up to 0.9 and 1.2; the surface energy is untested."}, "notes": ["Those differ slightly, which adds to the error of any difference between the runs, and can by itself fail a check.", "The band edges are the crystal's own, and leave out the face's states in the gap, which either side may hold.", "The cut breaks 24.2 Ba–O (2.83 to 2.92 Å), 4.5 Ti–O (1.96 to 2.02 Å) and 1.5 Hf–O (2.08 Å) bonds per nm², for the two new faces together.", "The slab's two sides differ, so its energy and stress are their means, and any pair of numbers is in the order of the terminations.", "The slab is bare and stoichiometric. A learned potential (PET-OMat) chose its cut and starting positions, from which r²SCAN relaxed it, with its middle held. A reconstruction may have been missed.", "The values leave out spin–orbit coupling.", "The remaining notes are on the crystal's structure and ground state.", "The gap in r²SCAN is typically 20 to 30% too narrow, by our tests."], "structure": {"cell": {"a": 8.061, "c": 8.185}, "sites": [["Ba", "8c", 0.2493, 0.2493, 0], ["Hf", "2a", 0, 0, 0.2527], ["Ti", "2a", 0, 0, 0.7507], ["Ti", "4b", 0, 0.5, 0.2377], ["O", "2a", 0, 0, 0.0001], ["O", "2a", 0, 0, 0.5129], ["O", "4b", 0, 0.5, 0.0154], ["O", "8d", 0.2496, 0, 0.7557], ["O", "8d", 0.2574, 0, 0.2584]], "relaxed_in": "r²SCAN", "starting_structure": "an ordered model of a disordered alloy, made by putting other elements into a structure from the Materials Project or the Crystallography Open Database and relaxing it with the learned potential PET-OMat", "slab": {"atoms": 100, "thickness_A": 20.2, "surface_cell": {"a": 8.06, "b": 8.19, "gamma": 90.0}}}, "values": {"mean_surface_energy_J_per_m2": 1.14, "ionisation_energy_eV": [6.58, 3.18], "electron_affinity_eV": [4.07, 0.67], "ionisation_energy_hse06_eV": [7.21, 3.84], "electron_affinity_hse06_eV": [3.62, 0.25], "filled_surface_states_above_valence_top_eV": 0.97, "mean_tensile_surface_stress_averaged_over_directions_N_per_m": 2.0, "outer_atoms_move_out_from_slab_middle_A": [{"O": -0.02, "Ti": -0.15, "Hf": -0.02}, {"O": -0.04, "Ba": -0.11}]}, "ground_state": {"method": "r²SCAN", "program": "dft", "energy_above_hull_meV_per_atom": 8, "magnetic_order": "none"}, "run_times": {"this_property": ["The learned potential PET-OMat, first guess at the structure, which DFT may not use (20 atoms): 8 s on 4 vCPUs (Intel Xeon).", "The learned potential PET-OMat, screening and relaxations of candidate slabs, 6 runs (at most 128 atoms): from 68 s (1 face) to 6.4 min (12 faces) on 16 vCPUs (AMD EPYC), summing to 15 min.", "r²SCAN single point, 23 runs: from 18 s (40 atoms, 9 k-points, cell with vacuum) to 11 min (120 atoms, 40 k-points, cell with vacuum) on 16 vCPUs, summing to 40 min.", "r²SCAN single point, 7 runs: from 20 s to 28 s (both of those: 20 atoms, 45 k-points) on 4 vCPUs (AMD EPYC), summing to 2.8 min.", "r²SCAN relaxation in a fixed cell, 6 runs (cell with vacuum): from 32 s (40 atoms, 9 k-points, 7 steps) to 77 s (60 atoms, 9 k-points, 8 steps) on 16 vCPUs (AMD EPYC), summing to 5.0 min.", "r²SCAN single point with band energies, 3 runs (9 k-points, cell with vacuum): from 54 s (60 atoms, bands at 13 k-points) to 2.4 min (100 atoms, bands at 16 k-points) on 16 vCPUs (AMD EPYC), summing to 4.5 min.", "r²SCAN single point with band energies, 2 runs (20 atoms, bands at 1 k-point): 15 s (3×3×3 k-mesh) and 16 s (32 k-points) on 4 vCPUs (AMD EPYC).", "HSE06 single point (20 atoms, 32 k-points): 25 s on 16 vCPUs (AMD EPYC).", "HSE06 single point, 3 runs (4 k-points, cell with vacuum): from 7.5 min (40 atoms) to 21 min (60 atoms) on 16 vCPUs (AMD EPYC), summing to 38 min.", "r²SCAN single point, 2 runs (100 atoms, cell with vacuum): 3.3 min (9 k-points) and 8.1 min (49 k-points) on 16 vCPUs (AMD EPYC).", "Together these used 31 vCPU-hours.", "These runs were for 8 cuts of its faces together."]}}